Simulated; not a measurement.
{"formula": "Tl4PbSe3", "space_group": "P4/ncc", "property": "orbital make-up of the electronic states", "method": {"name": "r²SCAN+rVV10, with Löwdin's projections of the states", "program": "our DFT code", "known_error": "In our tests on 61 crystals, our DFT code and VASP agreed within 0.05 eV on a centre and 1 point on a share nine times in ten, but another choice of orbitals often changes a share by 10 to 60% of itself, and typically moves a centre by 0.1 eV, or by 0.3 for an early metal's d and 0.7 for a metal's p."}, "notes": ["Our DFT code projects the states on free atoms' orbitals, made orthogonal by Löwdin's method, and our own script averages over energy, so counts and shares are approximate.", "A shell's centre is the mean energy of the middle 80% of its filled states, over all its element's atoms, and its marks are the means around their 10% and 90% points. Its count includes its share of the bonds, so a formally empty shell has one too.", "Energies are from the valence-band top, and states are counted down to −17 eV. A shell may have gaps between its marks, so its centre is a mean and needn't be a level. Weight in a distant band can pull a mark far out, and the centre too.", "The shares of the highest filled and the lowest empty state are means over any states that are degenerate with them. Those within 0.3 eV can differ, since a flatter band nearby can outweigh that state.", "The rest of the states lies in shells that aren't named, such as most elements' outer s, or in no orbital, as between the atoms.", "These states are calculated without spin–orbit coupling, which would split Pb 6p, Se 4p and Tl 6p, and could mix or swap the make-up of the band edges.", "The remaining notes are on the crystal's structure and ground state.", "Without spin–orbit coupling, the gap in r²SCAN+rVV10 of a compound of Pb, Bi or Po can be far wider than the real one, as it is in PbTe and Bi₂Te₃.", "With spin–orbit coupling a gap in r²SCAN+rVV10 is usually too narrow, so it needn't be nearer the real one than the gap without."], "structure": {"origin_choice": 2, "cell": {"a": 8.489, "c": 12.782}, "sites": [["Tl", "16g", 0.0802, 0.6292, 0.0943], ["Pb", "4c", 0.25, 0.25, 0.2154], ["Se", "4c", 0.25, 0.25, 0.4933], ["Se", "8f", 0.0814, 0.9186, 0.25]], "relaxed_in": "r²SCAN+rVV10", "starting_structure": "a calculated one from the Materials Project"}, "values": {"filled_shells": {"Tl 6s": {"electrons_per_atom": 1.7, "centre_eV": -5.16, "lower_mark_eV": -7.3, "upper_mark_eV": -1.3}, "Tl 6p": {"electrons_per_atom": 1.2, "centre_eV": null, "lower_mark_eV": null, "upper_mark_eV": -1.4}, "Pb 6s": {"electrons_per_atom": 1.9, "centre_eV": -7.92, "lower_mark_eV": -9.8, "upper_mark_eV": -2.4}, "Pb 6p": {"electrons_per_atom": 1.6, "centre_eV": null, "lower_mark_eV": null, "upper_mark_eV": -1.7}, "Se 4p": {"electrons_per_atom": 4.5, "centre_eV": -2.38, "lower_mark_eV": -5.5, "upper_mark_eV": -1.0}}, "shares_within_0.3_eV_of_the_valence_band_top_percent": {"Se 4p": 54, "Tl 6s": 35, "Tl 6p": 8, "Pb 6p": 1, "the rest": 1}, "shares_within_0.3_eV_of_the_conduction_band_bottom_percent": {"Tl 6p": 39, "Pb 6p": 33, "Se 4p": 8, "Tl 6s": 2, "the rest": 18}, "shares_of_the_highest_filled_state_percent": {"Se 4p": 56, "Tl 6s": 38, "Tl 6p": 4, "Pb 6p": 1, "the rest": 1}, "shares_of_the_lowest_empty_state_percent": {"Tl 6p": 41, "Pb 6p": 34, "Se 4p": 4, "Tl 6s": 1, "the rest": 20}}, "ground_state": {"method": "r²SCAN+rVV10", "program": "our DFT code", "energy_above_hull_meV_per_atom": 0, "magnetic_order": "none"}, "notes_on_the_results": {"notes": ["Part of Tl 6p lies far down, among the s bands, which pull its lower mark down to −12.8 eV, and can pull its centre too, which comes out at −4.62 eV, so neither is given as a value.", "Part of Pb 6p lies far down, among the s bands, which pull its lower mark down to −11.5 eV, and can pull its centre too, which comes out at −3.94 eV, so neither is given as a value."]}, "run_times": {"this_property": ["Our DFT code, r²SCAN+rVV10 single point with density of states (32 atoms, 48 k-points, 245-point k-mesh for the density of states): 2.1 min on 16 vCPUs (Intel Xeon)."]}}